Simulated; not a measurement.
{"formula": "NiPtZn", "space_group": "C2/m", "property": "magnetocrystalline anisotropy and orbital moments", "method": {"name": "r²SCAN with spin–orbit coupling, in the projected form, by second variation, summed by tetrahedra, without the spins' canting", "program": "dft", "known_error": "On 20 ferromagnetic metals in our tests, given their measured structures and orders, it had the measured easy direction for 16 and the anisotropy constant within a factor of two for 10, but another order can reverse its sign. r²SCAN has no unique form for spins that can tilt. On 60 random magnets with small cells, in the DFT code but with smearing, older PAW data and coarser k-meshes, the spin–orbit part in its multicollinear form, which we trust less, differed from the projected form's by a median of 21%, and had the other sign for 6."}, "notes": ["With so heavy an element, second variation can be a third off a self-consistent result.", "The anisotropy is for 0 K, and includes the dipolar energy. We haven't tested the orbital moments against measurements.", "An element's sites are numbered as they come in the structure.", "The remaining notes are on the crystal's structure and ground state.", "r²SCAN can give a metal moments that are too large, or that the real one lacks, and can choose the wrong order."], "structure": {"cell": {"a": 8.029, "b": 3.841, "c": 5.221, "beta": 103.66}, "sites": [["Ni", "2a", 0, 0, 0], ["Ni", "2c", 0, 0, 0.5], ["Pt", "4i", 0.3356, 0, 0.1766], ["Zn", "4i", 0.3372, 0, 0.6704]], "relaxed_in": "r²SCAN", "starting_structure": "a calculated one from the Alexandria database"}, "values": {"anisotropy_constant_MJ_per_m3": 2.27, "anisotropy_energy_meV_per_magnetic_atom": 1.1, "easy_axis": "[1 0 0.44]", "hard_axis": "[−0.03 0 1]", "direction_is_clear_of_the_k_point_error": true, "spin_magnetisation_T": 0.19, "orbital_moments_μB": {"spins along [1 0 0.44]": {"Ni1": 0.054, "Ni2": -0.011, "Pt": 0.032}, "spins along b": {"Ni1": 0.022, "Ni2": 0.02, "Pt": 0.028}}}, "ground_state": {"method": "r²SCAN", "program": "dft", "energy_above_hull_meV_per_atom": 63, "magnetic_order": "ferromagnetic"}, "notes_on_the_results": {"notes": ["Spin–orbit coupling is added to the collinear state by second variation. In r²SCAN the spin moments within atomic spheres are Ni1 0.83, Ni2 0.42, Pt 0.11 μB. The magnetic atoms are taken to be those of Ni1.", "The easiest direction is [1 0 0.44]. Spins along b cost 1.11 meV per magnetic atom more, and along [−0.03 0 1], the hardest, 2.77. The barrier between the first two is K = 2.27 MJ/m³, to within about 0.10 from the k-points and how they are summed.", "In meV per magnetic atom, the energy along b less that along [1 0 0.44] is made of +1.10 from spin–orbit coupling in second variation with smearing, +0.01 from removing the smearing and +0.00 from the dipolar fields between the atoms (without a sample's shape). Half the change in each element's spin–orbit energy is Ni +0.15, Pt +0.86, Zn +0.00. That splits what two elements cause together equally between them, and would add up to the first part if second order were exact.", "Orbital moments are means over a site's atoms, projected on orthogonalised (Löwdin) atomic orbitals, in second variation, and positive where parallel to the atom's spin.", "The anisotropy field 2|K|/M would be 30.1 T and the hardness 8.91, but no field, magnetic hardness or energy product is given as a value where μ₀M is under 0.2 T.", "The dipolar part is summed over the spin density of the run without spin–orbit coupling. It leaves out each atom's field on itself, taking an atom to be all the points that lie nearest to it.", "In its projected form, r²SCAN sees the spin density only along the direction that is being tested, so a tilt of the spins away from that direction has no exchange field. Symmetry lets the spins cant when they lie along some of these directions. The projected form leaves out the energy of that canting, which can exceed the whole anisotropy, and reverse its sign.", "The finest k-mesh has 14,580 points. The directions' energies are summed on it by tetrahedra, which have no smearing but converge more slowly with the k-mesh. The density, the spin and orbital moments and the elements' shares have a Gaussian smearing of 0.1 eV. The PAW data and the cutoff, of 627 eV, are the defaults of the DFT code."]}, "run_times": {"this_property": ["r²SCAN single point (6 atoms, 540 k-points, spin-polarised): 45 s on 4 vCPUs (Intel Xeon).", "NumPy and SciPy, dipolar sum over the spin density: 3 s on 4 vCPUs (Intel Xeon).", "r²SCAN single point with force-theorem magnetic anisotropy, continued from the converged state, 2 runs (6 atoms, 540 k-points, spin-polarised): 5.9 min (4,320-point k-mesh for the non-self-consistent bands) and 16 min (14,580-point k-mesh for the non-self-consistent bands) on 4 vCPUs (Intel Xeon).", "Together these used 91 vCPU-minutes."]}}